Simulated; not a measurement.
{"formula": "LiFeGe2O6", "space_group": "C2/c", "property": "infrared spectrum", "method": {"name": "r²SCAN+U (U = 2.5 eV on Fe), from the harmonic vibrations at Γ and the Born charges, with those charges from Berry phases, and with the electronic permittivity in HSE06", "program": "dft", "known_error": "In our tests of r²SCAN on 200 measured infrared and Raman lines of 41 crystals, half of the frequencies were within 1.6% and nine in ten within 7%, soft ones worst, but no intensity was compared with a measurement; none of those tests was on a magnet."}, "notes": ["By symmetry, the optical modes are 14Ag + 16Bg, seen in Raman spectra alone; and 13Au + 14Bu, seen in infrared spectra alone.", "Only a few kinds of bond are examined in naming a mode's motion, so it may also stretch others.", "The lines are at their harmonic, transverse frequencies, and a negative one is imaginary. Stability away from Γ wasn't calculated. Intensities are areas, averaged over directions and for a mole of the formula as it's written. A relative one has the largest as 100, and is null where symmetry forbids the line. Brackets give the direction of the field that is absorbed. Only the main shares of the kinetic energy are given.", "The remaining notes are on the crystal's structure and ground state.", "In our tests on oxides, the gap in r²SCAN with a U missed measured ones by 0.5 eV on average, and was about as often too wide as too narrow.", "r²SCAN+U can choose the wrong magnetic order, or give one to a crystal that really has none."], "caution": "Some of these results are doubtful; see the notes after them.", "values": {"infrared_active_lines": 27, "strongest_line_cm-1": null, "as_calculated_for_the_unstable_structure": {"strongest_line_cm-1": 699, "its_intensity_km_per_mol": 1243, "total_intensity_km_per_mol": 7488, "highest_polar_longitudinal_frequency_cm-1": 953, "lines": [{"frequency_cm-1": -50, "symmetry": "Bg", "relative_intensity": null, "raman_active": true, "kinetic_energy": "O 45%, Ge 34%, Li 21%"}, {"frequency_cm-1": -21, "symmetry": "Bu (⊥ b)", "relative_intensity": 39, "raman_active": false, "kinetic_energy": "O 57%, Li 40%"}, {"frequency_cm-1": 90, "symmetry": "Ag", "relative_intensity": null, "raman_active": true, "kinetic_energy": "Ge 70%, O 28%"}, {"frequency_cm-1": 131, "symmetry": "Ag", "relative_intensity": null, "raman_active": true, "kinetic_energy": "O 84%, Ge 15%"}, {"frequency_cm-1": 132, "symmetry": "Bu (⊥ b)", "relative_intensity": 2, "raman_active": false, "kinetic_energy": "O 47%, Fe 29%, Ge 17%"}, {"frequency_cm-1": 143, "symmetry": "Bg", "relative_intensity": null, "raman_active": true, "kinetic_energy": "Fe 34%, Ge 27%, O 23%"}, {"frequency_cm-1": 144, "symmetry": "Au (∥ b)", "relative_intensity": 8, "raman_active": false, "kinetic_energy": "O 64%, Ge 17%, Fe 17%"}, {"frequency_cm-1": 162, "symmetry": "Ag", "relative_intensity": null, "raman_active": true, "kinetic_energy": "Ge 49%, O 35%"}, {"frequency_cm-1": 175, "symmetry": "Bg", "relative_intensity": null, "raman_active": true, "kinetic_energy": "Ge 44%, Li 24%, O 23%"}, {"frequency_cm-1": 181, "symmetry": "Ag", "relative_intensity": null, "raman_active": true, "kinetic_energy": "Fe 40%, Ge 36%, O 19%"}, {"frequency_cm-1": 184, "symmetry": "Bu (⊥ b)", "relative_intensity": 9, "raman_active": false, "kinetic_energy": "Ge 55%, O 22%, Fe 19%"}, {"frequency_cm-1": 187, "symmetry": "Au (∥ b)", "relative_intensity": 0, "raman_active": false, "kinetic_energy": "O 58%, Ge 25%, Fe 17%"}, {"frequency_cm-1": 200, "symmetry": "Bg", "relative_intensity": null, "raman_active": true, "kinetic_energy": "O 56%, Li 19%"}, {"frequency_cm-1": 200, "symmetry": "Bu (⊥ b)", "relative_intensity": 0, "raman_active": false, "kinetic_energy": "O 44%, Fe 36%"}, {"frequency_cm-1": 207, "symmetry": "Bg", "relative_intensity": null, "raman_active": true, "kinetic_energy": "Fe 38%, Ge 28%, O 25%"}, {"frequency_cm-1": 231, "symmetry": "Bg", "relative_intensity": null, "raman_active": true, "kinetic_energy": "O 42%, Fe 22%, Ge 19%"}, {"frequency_cm-1": 236, "symmetry": "Au (∥ b)", "relative_intensity": 7, "raman_active": false, "kinetic_energy": "O 49%, Ge 32%, Li 15%"}, {"frequency_cm-1": 249, "symmetry": "Bu (⊥ b)", "relative_intensity": 15, "raman_active": false, "kinetic_energy": "O 74%"}, {"frequency_cm-1": 260, "symmetry": "Ag", "relative_intensity": null, "raman_active": true, "kinetic_energy": "O 82%"}, {"frequency_cm-1": 263, "symmetry": "Au (∥ b)", "relative_intensity": 1, "raman_active": false, "kinetic_energy": "Ge 62%, O 37%"}, {"frequency_cm-1": 264, "symmetry": "Bg", "relative_intensity": null, "raman_active": true, "kinetic_energy": "O 66%, Fe 23%"}, {"frequency_cm-1": 279, "symmetry": "Ag", "relative_intensity": null, "raman_active": true, "kinetic_energy": "Li 51%, O 30%, Ge 16%"}, {"frequency_cm-1": 281, "symmetry": "Bg", "relative_intensity": null, "raman_active": true, "kinetic_energy": "O 49%, Li 33%, Ge 17%"}, {"frequency_cm-1": 285, "symmetry": "Bu (⊥ b)", "relative_intensity": 19, "raman_active": false, "kinetic_energy": "Li 52%, O 38%"}, {"frequency_cm-1": 285, "symmetry": "Au (∥ b)", "relative_intensity": 4, "raman_active": false, "kinetic_energy": "Li 65%, O 29%"}, {"frequency_cm-1": 312, "symmetry": "Bu (⊥ b)", "relative_intensity": 7, "raman_active": false, "kinetic_energy": "Li 57%, O 31%"}, {"frequency_cm-1": 316, "symmetry": "Ag", "relative_intensity": null, "raman_active": true, "kinetic_energy": "O 40%, Li 33%, Fe 15%"}, {"frequency_cm-1": 329, "symmetry": "Bg", "relative_intensity": null, "raman_active": true, "kinetic_energy": "O 58%, Li 29%"}, {"frequency_cm-1": 329, "symmetry": "Au (∥ b)", "relative_intensity": 36, "raman_active": false, "kinetic_energy": "O 59%, Ge 27%"}, {"frequency_cm-1": 347, "symmetry": "Bu (⊥ b)", "relative_intensity": 33, "raman_active": false, "kinetic_energy": "O 72%"}, {"frequency_cm-1": 353, "symmetry": "Ag", "relative_intensity": null, "raman_active": true, "kinetic_energy": "O 73%, Fe 18%"}, {"frequency_cm-1": 361, "symmetry": "Au (∥ b)", "relative_intensity": 13, "raman_active": false, "kinetic_energy": "O 61%, Fe 30%"}, {"frequency_cm-1": 388, "symmetry": "Bu (⊥ b)", "relative_intensity": 51, "raman_active": false, "kinetic_energy": "O 63%, Fe 26%"}, {"frequency_cm-1": 389, "symmetry": "Au (∥ b)", "relative_intensity": 16, "raman_active": false, "kinetic_energy": "O 77%"}, {"frequency_cm-1": 395, "symmetry": "Ag", "relative_intensity": null, "raman_active": true, "kinetic_energy": "O 68%, Ge 26%"}, {"frequency_cm-1": 395, "symmetry": "Bg", "relative_intensity": null, "raman_active": true, "kinetic_energy": "Fe 38%, O 30%, Ge 18%"}, {"frequency_cm-1": 425, "symmetry": "Ag", "relative_intensity": null, "raman_active": true, "kinetic_energy": "O 96%"}, {"frequency_cm-1": 442, "symmetry": "Bg", "relative_intensity": null, "raman_active": true, "kinetic_energy": "O 77%"}, {"frequency_cm-1": 454, "symmetry": "Bu (⊥ b)", "relative_intensity": 14, "raman_active": false, "kinetic_energy": "O 57%, Ge 23%, Fe 17%"}, {"frequency_cm-1": 459, "symmetry": "Bg", "relative_intensity": null, "raman_active": true, "kinetic_energy": "O 77%, Ge 16%"}, {"frequency_cm-1": 468, "symmetry": "Au (∥ b)", "relative_intensity": 23, "raman_active": false, "kinetic_energy": "O 93%"}, {"frequency_cm-1": 510, "symmetry": "Bu (⊥ b)", "relative_intensity": 11, "raman_active": false, "kinetic_energy": "O 67%, Ge 26%"}, {"frequency_cm-1": 527, "symmetry": "Bg", "relative_intensity": null, "raman_active": true, "kinetic_energy": "O 57%, Ge 39%"}, {"frequency_cm-1": 544, "symmetry": "Au (∥ b)", "relative_intensity": 2, "raman_active": false, "kinetic_energy": "O 68%, Ge 32%", "motion": "stretches Ge–O"}, {"frequency_cm-1": 552, "symmetry": "Ag", "relative_intensity": null, "raman_active": true, "kinetic_energy": "O 77%, Ge 20%"}, {"frequency_cm-1": 699, "symmetry": "Bu (⊥ b)", "relative_intensity": 100, "raman_active": false, "kinetic_energy": "O 83%, Ge 16%", "motion": "stretches Ge–O"}, {"frequency_cm-1": 724, "symmetry": "Au (∥ b)", "relative_intensity": 0, "raman_active": false, "kinetic_energy": "O 88%", "motion": "stretches Ge–O"}, {"frequency_cm-1": 733, "symmetry": "Bg", "relative_intensity": null, "raman_active": true, "kinetic_energy": "O 89%", "motion": "stretches Ge–O"}, {"frequency_cm-1": 764, "symmetry": "Ag", "relative_intensity": null, "raman_active": true, "kinetic_energy": "O 86%", "motion": "stretches Ge–O"}, {"frequency_cm-1": 798, "symmetry": "Bu (⊥ b)", "relative_intensity": 77, "raman_active": false, "kinetic_energy": "O 90%", "motion": "stretches Ge–O"}, {"frequency_cm-1": 802, "symmetry": "Ag", "relative_intensity": null, "raman_active": true, "kinetic_energy": "O 90%", "motion": "stretches Ge–O"}, {"frequency_cm-1": 809, "symmetry": "Bg", "relative_intensity": null, "raman_active": true, "kinetic_energy": "O 87%", "motion": "stretches Ge–O"}, {"frequency_cm-1": 843, "symmetry": "Au (∥ b)", "relative_intensity": 96, "raman_active": false, "kinetic_energy": "O 89%", "motion": "stretches Ge–O"}, {"frequency_cm-1": 867, "symmetry": "Bu (⊥ b)", "relative_intensity": 19, "raman_active": false, "kinetic_energy": "O 91%", "motion": "stretches Ge–O"}, {"frequency_cm-1": 894, "symmetry": "Ag", "relative_intensity": null, "raman_active": true, "kinetic_energy": "O 92%", "motion": "stretches Ge–O"}, {"frequency_cm-1": 907, "symmetry": "Au (∥ b)", "relative_intensity": 1, "raman_active": false, "kinetic_energy": "O 97%", "motion": "stretches Ge–O"}, {"frequency_cm-1": 912, "symmetry": "Bg", "relative_intensity": null, "raman_active": true, "kinetic_energy": "O 97%", "motion": "stretches Ge–O"}]}}, "structure": {"cell": {"a": 10.215, "b": 8.601, "c": 5.544, "beta": 110.65}, "sites": [["Li", "4e", 0, 0.2249, 0.25], ["Fe", "4e", 0, 0.5951, 0.25], ["Ge", "8f", 0.2131, 0.093, 0.7458], ["O", "8f", 0.1033, 0.4084, 0.1463], ["O", "8f", 0.1413, 0.0296, 0.4217], ["O", "8f", 0.1439, 0.2773, 0.714]], "relaxed_in": "r²SCAN+U (U = 2.5 eV on Fe)", "starting_structure": "a calculated one from the Materials Project"}, "ground_state": {"method": "r²SCAN+U", "program": "dft", "energy_above_hull_meV_per_atom": 16, "magnetic_order": "antiferromagnetic"}, "notes_on_the_results": {"notes": ["Those differ slightly, which adds to the error of any difference between the runs, and can by itself fail a check.", "The field's k-mesh was a little too coarse. So HSE06's response is corrected by half of the change that PBEsol+U shows from that mesh to a converged one, since HSE06's electronic permittivity changed by about that share in our tests. Uncorrected, the mean electronic permittivity is 3.49. In our tests HSE06's electronic permittivity was 5% below the measured one in MnO, and 7 to 25% below PBEsol+U's in four oxides.", "The second strongest line, at 843 cm⁻¹, is 96% as strong as the strongest, so a small error could make them change places. No line or strength counts as a value, since the structure is unstable.", "The Born charges, as means over directions and each element's atoms, are 1.17 for Li, 3.66 for Fe, 3.61 for Ge and −2.01 for O. A line's dipole needn't follow from the mean Born charges, since their principal values run from −3.52 to −1.24 for O.", "An imaginary frequency means that in r²SCAN+U the crystal would distort along that vibration. Moving the atoms along the vibration at 50i cm⁻¹ would lower the space group to P-1.", "The remaining notes are on the crystal's structure and ground state.", "Another structure of this formula, a measured one (COD 9013617) in space group P2_1/c, lies 9 meV per atom below the crystal."]}, "run_times": {"this_property": ["r²SCAN+U finite-difference Γ-point phonons with their ground state (40 atoms, 24 k-points, spin-polarised): 6.8 min on 16 vCPUs (AMD EPYC).", "r²SCAN+U single point with Berry-phase polarisation, 31 runs (40 atoms, 36 k-points, spin-polarised): 22 to 65 s each on 16 vCPUs, summing to 23 min.", "HSE06 single point (40 atoms, 6 k-points, spin-polarised): 58 s on 16 vCPUs (Intel Xeon).", "HSE06 DFPT permittivity and Born charges with their ground state (40 atoms, 6 k-points, spin-polarised): 14 min on 32 vCPUs (Intel Xeon).", "PBEsol+U single point, 2 runs (40 atoms, spin-polarised): 11 s (24 k-points) and 23 s (90 k-points) on 16 vCPUs (AMD EPYC).", "PBEsol+U single point with band energies, 3 runs (40 atoms, 90 k-points, spin-polarised): from 25 s (bands at 59 k-points) to 31 s (bands at 10 k-points) on 16 vCPUs, summing to 82 s.", "PBEsol+U DFPT permittivity and Born charges with their ground state (40 atoms, 6 k-points, spin-polarised): 4.2 min on 16 vCPUs (Intel Xeon).", "PBEsol+U DFPT permittivity and Born charges with their ground state (40 atoms, 32 k-points, further k-points of its own for the field's response, spin-polarised): 86 s on 16 vCPUs (AMD EPYC).", "Together these used 18 vCPU-hours."]}}